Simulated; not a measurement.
{"formula": "C12H10Li2N4O10", "space_group": "P2_1/m", "property": "Bader charges", "method": {"name": "r²SCAN+rVV10, with Bader's analysis of the density", "program": "our DFT code", "known_error": "In our tests on over 100 crystals, our DFT code's and VASP's mean charges of an element differed by 0.01 e in the median, and by about 0.3 e at most, in perchlorates, where our DFT code's match a calculation with all the electrons."}, "notes": ["Sites are numbered by element in the order of the structure's list, and are given only where an element's atoms differ by 0.05 e or more.", "A Bader charge is not an oxidation state: in a salt it's usually smaller, and in an alloy it also counts how the atoms share the space.", "Our own script averages the atoms' charges, and gives any maximum of the density on a bond between two like atoms of a non-metal or metalloid to those atoms.", "The remaining notes are on the crystal's structure and ground state.", "The gap in r²SCAN+rVV10 is typically 20 to 30% too narrow, by our tests."], "structure": {"cell": {"a": 3.428, "b": 12.061, "c": 8.392, "beta": 100.73}, "sites": [["Li", "2e", 0.1343, 0.25, -0.0014], ["C", "4f", 0.1984, 0.0529, 0.7869], ["C", "4f", 0.2587, 0.1552, 0.6918], ["C", "4f", 0.3526, 0.1554, 0.5372], ["O", "2e", 0.6948, 0.25, 0.1205], ["O", "4f", 0.0921, 0.0762, 0.9231], ["O", "4f", 0.2468, 0.5398, 0.7325], ["N", "2e", 0.2122, 0.25, 0.766], ["N", "2e", 0.3996, 0.25, 0.4606], ["H", "2a", 0, 0, 0], ["H", "4f", 0.2774, 0.6845, 0.8095], ["H", "4f", 0.3901, 0.0796, 0.4728]], "relaxed_in": "r²SCAN+rVV10", "starting_structure": "a measured one from the Crystallography Open Database"}, "values": {"mean_charges_e": {"Li": 0.91, "C": 0.96, "O": -1.27, "N": -1.29, "H": 0.44}, "charges_of_unlike_sites_e": {"C1": 1.75, "C2": 0.56, "C3": 0.58, "O1": -1.31, "O2": -1.27, "O3": -1.25, "N1": -1.33, "N2": -1.24, "H1": 0.67, "H2": 0.64, "H3": 0.14}, "mean_basin_volumes_Å3": {"Li": 3.2, "C": 6.9, "O": 16.6, "N": 14.1, "H": 2.9}}, "ground_state": {"method": "r²SCAN+rVV10", "program": "our DFT code", "energy_above_hull_meV_per_atom": 178, "magnetic_order": "none"}, "notes_on_the_results": {"notes": ["The remaining notes are on the crystal's structure and ground state.", "Its volume ends 7% smaller than in the measured structure from which it began. The calculation leaves out thermal and zero-point expansion."]}, "run_times": {"this_property": ["Our DFT code, r²SCAN+rVV10 single point with Bader charges (38 atoms, 132 k-points): 18 s on 16 vCPUs (AMD EPYC)."]}}